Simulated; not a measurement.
{"formula": "Ga2I3", "space_group": "P2_1/c", "property": "refractive index and optical absorption", "method": {"name": "r²SCAN+rVV10 by independent particles, moved to HSE06's gap, without excitons, local fields, phonons or spin–orbit coupling", "program": "dft", "known_error": "In our tests on 54 crystals with direct gaps over 1.2 eV, it missed the refractive index measured below the gap by 3% on average, while Abbe numbers were about a quarter too high, and absorption near the edge was often only half the measured."}, "notes": ["If p, d or f levels of I form a band edge, spin–orbit coupling mixes them, which can brighten a weak or forbidden transition, though not one that parity forbids, and can shrink the spread between polarisations.", "The onsets share the error of HSE06's gap. In our tests on 31 oxides and halides of Zn, Cd, Ga, In, Ge, Sn or Sb, HSE06's gap was nearly always narrower than the measured one, by 0.55 eV on average.", "Coordinates of k are in the reciprocal axes of the conventional cell.", "The remaining notes are on the crystal's structure and ground state.", "The gap of a halide in r²SCAN+rVV10 is typically 25 to 35% too narrow, by our tests."], "caution": "Some of these results are doubtful; see the notes after them.", "structure": {"cell": {"a": 7.605, "b": 8.494, "c": 13.578, "beta": 123.12}, "sites": [["Ga", "4e", 0.1254, 0.0987, 0.0593], ["Ga", "4e", 0.2511, 0.6277, 0.2939], ["I", "4e", 0.0604, 0.6629, 0.9146], ["I", "4e", 0.3134, 0.2026, 0.9576], ["I", "4e", 0.4145, 0.5132, 0.7639]], "relaxed_in": "r²SCAN+rVV10", "starting_structure": "a calculated one from the Materials Project"}, "values": {"refractive_index_at_long_wavelengths": 2.36, "electronic_permittivity": 5.59, "refractive_index_at_589_nm": 2.54, "refractive_index_at_589_nm_by_polarisation": {"at 46° from c": 2.5, "at 13° from a": 2.54, "along b": 2.57}, "birefringence_at_long_wavelengths": 0.047, "birefringence_at_589_nm": 0.069, "abbe_number": 9.5, "onset_of_direct_absorption_at_1_per_μm_eV": 3.08, "onset_above_band_gap_eV": 0.08, "onset_of_direct_absorption_at_10_per_μm_eV": 3.16, "direct_absorption_at_589_nm_per_μm": 0, "efficiency_of_an_ideal_solar_cell_0.5_μm_thick_by_direct_absorption_percent": 3.7}, "ground_state": {"method": "r²SCAN+rVV10", "program": "dft", "energy_above_hull_meV_per_atom": 9, "magnetic_order": "none"}, "notes_on_the_results": {"notes": ["Every transition is moved up by 0.50 eV, which makes the least direct gap 3.05 eV, as in HSE06. The band gap in HSE06 is 3.00 eV, and without phonons nothing is absorbed between the two.", "The transition across r²SCAN+rVV10's least direct gap, at a point near k = (0, 0.25, 0), is weak: its Kane energy 2|p|²/m is 0.32 eV, as a mean over polarisations. The first transition at that point whose mean Kane energy is 1 eV or more lies 0.30 eV higher.", "Some polarisation reaches 1 per μm at 3.05 eV, and at 3.19 eV all of them do, a spread of 0.13 eV. The first polarisation lies at 52° from a and the last at 19° from c, 90° apart.", "Up to 10 eV, the mean ε₂, smoothed by 0.1 eV, has peaks of 3.0 at 3.3 eV and 11 at 5.1 eV.", "Sunlight (AM1.5G) offers 1.8 mA/cm² above the band gap of 3.00 eV, of which a film 500 nm thick on a mirror, with no reflection at its front, absorbs 1.5. With only the radiative loss of a perfect absorber with that gap, a film's efficiency would be 3.7%.", "Spin–orbit coupling, which is left out, narrows the least direct gap by 0.08 eV, and may move the onsets by as much."]}, "run_times": {"this_property": ["HSE06 single point with band energies (20 atoms, 18 k-points, bands at 11 k-points): 30 s on 32 vCPUs (AMD EPYC).", "r²SCAN+rVV10 single point with independent-particle optics (20 atoms, 24 k-points, 12-point k-mesh for the optics, 278 bands, k·p interpolation between the k-points): 74 s on 16 vCPUs (Intel Xeon).", "r²SCAN+rVV10 single point with independent-particle optics (20 atoms, 24 k-points, 1 k-point for the optics, 49 empty bands): 37 s on 16 vCPUs (Intel Xeon).", "Together these used 46 vCPU-minutes."]}}